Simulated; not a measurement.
{"formula": "Ag2CuFeF7", "space_group": "C2/c", "property": "surface energy and band edges", "of": {"face": "(2 0 -1)", "terminations": ["F, with F at 0.36 Å and F at 0.85 Å beneath it as cut", "F, with F at 0.49 Å and F at 0.64 Å beneath it as cut"]}, "method": {"name": "r²SCAN+U (U = 2.5 eV on Fe) on a slab", "program": "dft"}, "notes": ["The cut breaks 8.1 Ag–F (2.37 to 2.54 Å), 4.1 Cu–F (1.96 Å) and 2.0 Fe–F (1.96 Å) bonds per nm², for the two new faces together.", "The slab's two sides differ, so its energy and stress are their means, and any pair of numbers is in the order of the terminations.", "With a U, the d or f electrons at a face may have several states, and no other was sought.", "The slab is bare and stoichiometric. A learned potential (PET-OMat) chose its cut.", "The remaining notes are on the crystal's structure and ground state.", "r²SCAN+U can choose the wrong magnetic order, or give one to a crystal that really has none."], "caution": "Some of these results are doubtful; see the notes after them.", "values": {"mean_surface_energy_J_per_m2": null, "ionisation_energy_eV": null, "electron_affinity_eV": null}, "structure": {"cell": {"a": 12.566, "b": 7.474, "c": 7.552, "beta": 124.05}, "sites": [["Ag", "4a", 0, 0, 0], ["Ag", "4c", 0.25, 0.25, 0], ["Cu", "4d", 0.25, 0.25, 0.5], ["Fe", "4b", 0, 0.5, 0], ["F", "4e", 0, 0.5697, 0.25], ["F", "8f", 0.1156, 0.3073, 0.149], ["F", "8f", 0.1419, 0.3364, 0.5943], ["F", "8f", 0.1577, 0.0316, 0.4231]], "relaxed_in": "r²SCAN+U (U = 2.5 eV on Fe)", "starting_structure": "a guess, made by putting other elements into another crystal's structure, and relaxing or resizing it with learned potentials", "slab": {"atoms": 66, "thickness_A": 17.9, "surface_cell": {"a": 7.47, "b": 7.57, "gamma": 60.4}}}, "ground_state": {"method": "r²SCAN+U", "program": "dft", "energy_above_hull_meV_per_atom": 7, "magnetic_order": "antiferromagnetic"}, "notes_on_the_results": {"notes": ["Those differ slightly, which adds to the error of any difference between the runs, and can by itself fail a check.", "As cut, the slab has an electric field inside, from a polar cut or from charge that passes between its sides, and it wasn't relaxed. Another termination of this face needn't have one. Such a field tilts a slab's levels, and makes its energy depend on its thickness. So its figures are unreliable, and none is given as a value.", "The remaining notes are on the crystal's structure and ground state.", "The crystal's relaxation began in space group Imma with 22 atoms in the primitive cell, and didn't keep that symmetry.", "The crystal has moments on Cu, which has no U, and in our tests on such compounds the gap in r²SCAN+U was typically a third of HSE06's."], "on_the_method": {"known_error": "None applies, since it gives no value."}}, "run_times": {"this_property": ["The learned potential PET-OMat, first guess at the structure, which DFT may not use (22 atoms): 13 s on 4 vCPUs (AMD EPYC).", "The learned potential PET-OMat, screening and relaxations of candidate slabs, 4 runs (at most 96 atoms): from 2.6 min (1 face) to 10 min (12 faces) on 16 vCPUs, summing to 19 min.", "r²SCAN+U single point, 34 runs (spin-polarised): from 8 s (22 atoms, 36 k-points) to 21 min (66 atoms, 64 k-points, cell with vacuum) on 16 vCPUs, summing to 2.6 h.", "r²SCAN+U relaxation in a fixed cell, 8 runs (spin-polarised, cell with vacuum): from 66 s (44 atoms, 9 k-points, 8 steps) to 22 min (132 atoms, 8 k-points, 9 steps) on 16 vCPUs, summing to 54 min.", "r²SCAN+U single point with band energies, 5 runs (spin-polarised): from 16 s (22 atoms, 3×3×3 k-mesh, bands at 1 k-point) to 40 min (132 atoms, 12 k-points, bands at 17 k-points, cell with vacuum) on 16 vCPUs (Intel Xeon), summing to 87 min.", "HSE06 single point with band energies (22 atoms, 3×3×3 k-mesh, bands at 6 k-points, spin-polarised): 2.3 min on 16 vCPUs (Intel Xeon).", "HSE06 single point, 3 runs (spin-polarised, cell with vacuum): from 12 min (44 atoms, 9 k-points) to 32 min (88 atoms, 6 k-points) on 16 vCPUs, summing to 59 min.", "HSE06 single point (44 atoms, 4 k-points, spin-polarised, cell with vacuum): 30 min on 16 vCPUs (AMD EPYC).", "Together these used 108 vCPU-hours.", "These runs were for 7 cuts of its faces together."]}}